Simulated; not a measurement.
{"series": "H in conducting nitrides, between the sites", "what_changes": "the host", "about": "These values are gathered from the members' own records, and the series may have further members that aren't given here. A pair of members is compared in the methods that have both. The methods disagree on it if two put it in opposite orders, each by more than any stated margin, and it's otherwise too close to tell if one is within that margin. Signs are counted likewise. A percentage is null where the mean size is within the margin. Agreement between methods doesn't show that they're right.", "quantities": [{"quantity": "the static solution energy from the guest's element, in eV", "methods_and_checks": ["The guest's element is taken as H₂ gas. Calculated in VASP, in an ideal crystal, at r²SCAN's structures, which began from learned potentials' searches. The other methods are single points. We found no sound measurement for this sort of guest and host, so these values are unchecked."], "members": [{"member": "TiN", "r²SCAN": 2.43, "r²SCAN+rVV10": 2.41, "PBEsol": 2.23, "RPBE": 2.45}, {"member": "Ti₂AlN", "r²SCAN": 0.02, "r²SCAN+rVV10": -0.01, "PBEsol": -0.09, "RPBE": 0.23}, {"member": "Ti₂N", "r²SCAN": -0.47, "r²SCAN+rVV10": -0.52, "PBEsol": -0.64, "RPBE": -0.28}, {"member": "ordered TiAlN₂", "r²SCAN": 2.55, "r²SCAN+rVV10": 2.53, "PBEsol": 2.31, "RPBE": 2.51}, {"member": "ordered Ti₂CN", "r²SCAN": 1.65, "r²SCAN+rVV10": 1.62, "PBEsol": 1.41, "RPBE": 1.66}, {"member": "V₂N", "r²SCAN": -0.08, "r²SCAN+rVV10": -0.13, "PBEsol": -0.28, "RPBE": 0.09}, {"member": "hexagonal VN", "r²SCAN": 0.91, "r²SCAN+rVV10": 0.88, "PBEsol": 0.81, "RPBE": 1.07}, {"member": "ZrN", "r²SCAN": 1.39, "r²SCAN+rVV10": 1.36, "PBEsol": 1.36, "RPBE": 1.55}, {"member": "Nb₂N", "r²SCAN": -0.06, "r²SCAN+rVV10": -0.11, "PBEsol": -0.26, "RPBE": 0.1}, {"member": "Nb₄N₃", "r²SCAN": -0.46, "r²SCAN+rVV10": -0.52, "PBEsol": -0.89, "RPBE": -0.41}, {"member": "hexagonal NbN", "r²SCAN": 0.63, "r²SCAN+rVV10": 0.6, "PBEsol": 0.65, "RPBE": 0.84}, {"member": "orthorhombic MoN", "note": "Its own record lists a doubt.", "r²SCAN": 1.92, "r²SCAN+rVV10": 1.9, "PBEsol": 1.89, "RPBE": 2.08}, {"member": "HfN", "r²SCAN": 1.43, "r²SCAN+rVV10": 1.41, "PBEsol": 1.43, "RPBE": 1.56}, {"member": "Ta₂N", "r²SCAN": 0.29, "r²SCAN+rVV10": 0.24, "PBEsol": 0.05, "RPBE": 0.43}, {"member": "Ta₄N₅", "r²SCAN": 1.2, "r²SCAN+rVV10": 1.18, "PBEsol": 1.08, "RPBE": 1.33}, {"member": "Ta₅N₆", "note": "Its own record lists a doubt.", "r²SCAN": 0.61, "r²SCAN+rVV10": 0.56, "PBEsol": 0.67, "RPBE": 0.86}, {"member": "ordered Ta₄N₃", "r²SCAN": 0.0, "r²SCAN+rVV10": -0.06, "PBEsol": -0.44, "RPBE": 0.06}, {"member": "ordered TiTaN₂", "note": "Its own record lists a doubt.", "r²SCAN": 1.93, "r²SCAN+rVV10": 1.94, "PBEsol": 2.33, "RPBE": 2.28}, {"member": "ε-TaN", "note": "Its own record lists a doubt.", "r²SCAN": 0.88, "r²SCAN+rVV10": 0.84, "PBEsol": 0.78, "RPBE": 1.04}, {"member": "θ-TaN", "r²SCAN": 0.91, "r²SCAN+rVV10": 0.89, "PBEsol": 0.83, "RPBE": 1.07}, {"member": "NbO-type WN", "r²SCAN": 0.12, "r²SCAN+rVV10": 0.08, "PBEsol": -0.15, "RPBE": 0.25}], "agreement": {"margin": 0.03, "all methods": {"on_each_member's_sign": {"agree": 16, "disagree": 5}, "on_each_pair's_order": {"agree": 195, "disagree": 4, "too_close_to_tell": 11}}, "r²SCAN+rVV10 against r²SCAN": {"on_each_member's_sign": {"agree": 19, "disagree": 0, "too_close_to_tell": 2}, "on_each_pair's_order": {"agree": 202, "disagree": 0, "too_close_to_tell": 8}, "mean_difference": -0.0338, "mean_absolute_difference_as_percent_of_the_mean_size": 3.7, "mean_absolute_difference_in_changes_between_members_as_percent_of_their_mean_size": 1.8}, "PBEsol against r²SCAN": {"on_each_member's_sign": {"agree": 18, "disagree": 1, "too_close_to_tell": 2}, "on_each_pair's_order": {"agree": 196, "disagree": 4, "too_close_to_tell": 10}, "mean_difference": -0.13, "mean_absolute_difference_as_percent_of_the_mean_size": 18.5, "mean_absolute_difference_in_changes_between_members_as_percent_of_their_mean_size": 18.0}, "RPBE against r²SCAN": {"on_each_member's_sign": {"agree": 17, "disagree": 2, "too_close_to_tell": 2}, "on_each_pair's_order": {"agree": 198, "disagree": 1, "too_close_to_tell": 11}, "mean_difference": 0.141, "mean_absolute_difference_as_percent_of_the_mean_size": 15.3, "mean_absolute_difference_in_changes_between_members_as_percent_of_their_mean_size": 8.9}}}, {"quantity": "the static migration barrier in the easiest direction, in eV", "methods_and_checks": ["Calculated in VASP, in an ideal crystal, at r²SCAN's structures, which began from learned potentials' searches. The other methods are single points. A check against measurements of hydrogen in compounds had too few cases for a verdict."], "members": [{"member": "TiN", "r²SCAN": 0.43, "r²SCAN+rVV10": 0.44, "PBEsol": 0.31, "RPBE": 0.36}, {"member": "Ti₂AlN", "r²SCAN": 0.41, "r²SCAN+rVV10": 0.41, "PBEsol": 0.39, "RPBE": 0.36}, {"member": "Ti₂N", "note": "Its own record lists a doubt.", "r²SCAN": 0.08, "r²SCAN+rVV10": 0.07, "PBEsol": 0.07, "RPBE": 0.08}, {"member": "ordered TiAlN₂", "note": "With vacancies in equilibrium, r²SCAN has at most about 10^-9 of the guests as interstitials at 400 °C.", "r²SCAN": 0.34, "r²SCAN+rVV10": 0.34, "PBEsol": 0.24, "RPBE": 0.28}, {"member": "ordered Ti₂CN", "note": "With vacancies in equilibrium, r²SCAN has at most about 10^-8 of the guests as interstitials at 400 °C.", "r²SCAN": 0.57, "r²SCAN+rVV10": 0.56, "PBEsol": 0.42, "RPBE": 0.53}, {"member": "V₂N", "r²SCAN": 0.68, "r²SCAN+rVV10": 0.7, "PBEsol": 0.73, "RPBE": 0.63}, {"member": "hexagonal VN", "r²SCAN": 0.94, "r²SCAN+rVV10": 0.95, "PBEsol": 0.78, "RPBE": 0.81}, {"member": "ZrN", "r²SCAN": 1.34, "r²SCAN+rVV10": 1.35, "PBEsol": 1.12, "RPBE": 1.13}, {"member": "Nb₂N", "r²SCAN": 0.52, "r²SCAN+rVV10": 0.54, "PBEsol": 0.61, "RPBE": 0.51}, {"member": "Nb₄N₃", "note": "Its own record lists a doubt.", "r²SCAN": 3.3, "r²SCAN+rVV10": 3.36, "PBEsol": 3.45, "RPBE": 3.18}, {"member": "hexagonal NbN", "r²SCAN": 1.44, "r²SCAN+rVV10": 1.44, "PBEsol": 1.25, "RPBE": 1.31}, {"member": "orthorhombic MoN", "note": "With vacancies in equilibrium, r²SCAN has at most about 10^-4 of the guests as interstitials at 400 °C. Its own record lists a doubt.", "r²SCAN": 0.53, "r²SCAN+rVV10": 0.6, "PBEsol": 1.01, "RPBE": 0.69}, {"member": "HfN", "r²SCAN": 1.44, "r²SCAN+rVV10": 1.47, "PBEsol": 1.46, "RPBE": 1.33}, {"member": "Ta₂N", "r²SCAN": 0.45, "r²SCAN+rVV10": 0.47, "PBEsol": 0.54, "RPBE": 0.44}, {"member": "Ta₄N₅", "r²SCAN": 2.0, "r²SCAN+rVV10": 2.04, "PBEsol": 2.01, "RPBE": 1.9}, {"member": "Ta₅N₆", "note": "With vacancies in equilibrium, r²SCAN has at most about 10^-3 of the guests as interstitials at 400 °C. Its own record lists a doubt.", "r²SCAN": 1.81, "r²SCAN+rVV10": 1.81, "PBEsol": 1.31, "RPBE": 1.52}, {"member": "ordered Ta₄N₃", "r²SCAN": 2.89, "r²SCAN+rVV10": 2.94, "PBEsol": 3.2, "RPBE": 2.78}, {"member": "ordered TiTaN₂", "note": "With vacancies in equilibrium, r²SCAN has at most about 10^-13 of the guests as interstitials at 400 °C. Its own record lists a doubt.", "r²SCAN": 0.79, "r²SCAN+rVV10": 0.8, "PBEsol": 0.65, "RPBE": 0.71}, {"member": "ε-TaN", "note": "Its own record lists a doubt.", "r²SCAN": 2.41, "r²SCAN+rVV10": 2.42, "PBEsol": 2.21, "RPBE": 2.21}, {"member": "θ-TaN", "r²SCAN": 1.79, "r²SCAN+rVV10": 1.79, "PBEsol": 1.53, "RPBE": 1.63}, {"member": "NbO-type WN", "r²SCAN": 1.84, "r²SCAN+rVV10": 1.84, "PBEsol": 1.69, "RPBE": 1.7}], "agreement": {"margin": 0.03, "all methods": {"on_each_member's_sign": {"agree": 21, "disagree": 0}, "on_each_pair's_order": {"agree": 195, "disagree": 8, "too_close_to_tell": 7}}, "r²SCAN+rVV10 against r²SCAN": {"on_each_member's_sign": {"agree": 21, "disagree": 0}, "on_each_pair's_order": {"agree": 202, "disagree": 1, "too_close_to_tell": 7}, "mean_difference": 0.0162, "mean_absolute_difference_as_percent_of_the_mean_size": 1.5, "mean_absolute_difference_in_changes_between_members_as_percent_of_their_mean_size": 2.4}, "PBEsol against r²SCAN": {"on_each_member's_sign": {"agree": 21, "disagree": 0}, "on_each_pair's_order": {"agree": 195, "disagree": 8, "too_close_to_tell": 7}, "mean_difference": -0.0486, "mean_absolute_difference_as_percent_of_the_mean_size": 13.2, "mean_absolute_difference_in_changes_between_members_as_percent_of_their_mean_size": 22.7}, "RPBE against r²SCAN": {"on_each_member's_sign": {"agree": 21, "disagree": 0}, "on_each_pair's_order": {"agree": 200, "disagree": 2, "too_close_to_tell": 8}, "mean_difference": -0.091, "mean_absolute_difference_as_percent_of_the_mean_size": 8.6, "mean_absolute_difference_in_changes_between_members_as_percent_of_their_mean_size": 9.9}}}, {"quantity": "log₁₀ of a lone interstitial's diffusivity in m²/s, in the fastest direction at 400 °C, by transition-state theory with the guest's own vibrations", "methods_and_checks": ["Calculated in VASP, in an ideal crystal, at r²SCAN's structures, which began from learned potentials' searches. The other methods are single points. A check against measurements of hydrogen in compounds had too few cases for a verdict."], "members": [{"member": "TiN", "r²SCAN": -9.2, "r²SCAN+rVV10": -9.3, "PBEsol": -8.7, "RPBE": -8.7}, {"member": "Ti₂AlN", "r²SCAN": -9.6, "r²SCAN+rVV10": -9.7, "PBEsol": -9.7, "RPBE": -9.3}, {"member": "Ti₂N", "note": "Its own record lists a doubt.", "r²SCAN": -6.6, "r²SCAN+rVV10": -6.6, "PBEsol": -6.6, "RPBE": -6.7}, {"member": "ordered TiAlN₂", "note": "With vacancies in equilibrium, r²SCAN has at most about 10^-9 of the guests as interstitials at 400 °C.", "r²SCAN": -8.7, "r²SCAN+rVV10": -8.8, "PBEsol": -8.1, "RPBE": -8.5}, {"member": "ordered Ti₂CN", "note": "With vacancies in equilibrium, r²SCAN has at most about 10^-8 of the guests as interstitials at 400 °C.", "r²SCAN": -9.8, "r²SCAN+rVV10": -9.7, "PBEsol": -9.1, "RPBE": -9.5}, {"member": "V₂N", "r²SCAN": -11.7, "r²SCAN+rVV10": -11.8, "PBEsol": -12.0, "RPBE": -11.3}, {"member": "hexagonal VN", "r²SCAN": -11.8, "r²SCAN+rVV10": -11.9, "PBEsol": -10.7, "RPBE": -10.9}, {"member": "ZrN", "r²SCAN": -15.7, "r²SCAN+rVV10": -15.8, "PBEsol": -14.4, "RPBE": -14.4}, {"member": "Nb₂N", "r²SCAN": -10.7, "r²SCAN+rVV10": -10.8, "PBEsol": -11.3, "RPBE": -10.5}, {"member": "Nb₄N₃", "note": "Its own record lists a doubt.", "r²SCAN": -30.6, "r²SCAN+rVV10": -31.0, "PBEsol": -31.8, "RPBE": -29.7}, {"member": "hexagonal NbN", "r²SCAN": -15.7, "r²SCAN+rVV10": -15.7, "PBEsol": -14.3, "RPBE": -14.7}, {"member": "orthorhombic MoN", "note": "With vacancies in equilibrium, r²SCAN has at most about 10^-4 of the guests as interstitials at 400 °C. Its own record lists a doubt.", "r²SCAN": -10.1, "r²SCAN+rVV10": -10.5, "PBEsol": -13.9, "RPBE": -11.5}, {"member": "HfN", "r²SCAN": -16.8, "r²SCAN+rVV10": -17.0, "PBEsol": -16.9, "RPBE": -15.9}, {"member": "Ta₂N", "r²SCAN": -10.3, "r²SCAN+rVV10": -10.5, "PBEsol": -11.0, "RPBE": -10.2}, {"member": "Ta₄N₅", "r²SCAN": -20.3, "r²SCAN+rVV10": -20.6, "PBEsol": -19.8, "RPBE": -19.4}, {"member": "Ta₅N₆", "note": "With vacancies in equilibrium, r²SCAN has at most about 10^-3 of the guests as interstitials at 400 °C. Its own record lists a doubt.", "r²SCAN": -18.3, "r²SCAN+rVV10": -18.3, "PBEsol": -14.5, "RPBE": -16.2}, {"member": "ordered Ta₄N₃", "r²SCAN": -27.7, "r²SCAN+rVV10": -28.1, "PBEsol": -30.0, "RPBE": -26.9}, {"member": "ordered TiTaN₂", "note": "With vacancies in equilibrium, r²SCAN has at most about 10^-13 of the guests as interstitials at 400 °C. Its own record lists a doubt.", "r²SCAN": -12.0, "r²SCAN+rVV10": -12.1, "PBEsol": -10.8, "RPBE": -11.2}, {"member": "ε-TaN", "note": "Its own record lists a doubt.", "r²SCAN": -23.8, "r²SCAN+rVV10": -23.9, "PBEsol": -22.3, "RPBE": -22.3}, {"member": "θ-TaN", "r²SCAN": -18.1, "r²SCAN+rVV10": -18.1, "PBEsol": -16.1, "RPBE": -16.9}, {"member": "NbO-type WN", "r²SCAN": -18.8, "r²SCAN+rVV10": -18.8, "PBEsol": -17.7, "RPBE": -17.8}], "agreement": {"margin": 0.3, "all methods": {"on_each_member's_sign": {"agree": 21, "disagree": 0}, "on_each_pair's_order": {"agree": 188, "disagree": 8, "too_close_to_tell": 14}}, "r²SCAN+rVV10 against r²SCAN": {"on_each_member's_sign": {"agree": 21, "disagree": 0}, "on_each_pair's_order": {"agree": 200, "disagree": 0, "too_close_to_tell": 10}, "mean_difference": -0.129, "mean_absolute_difference_as_percent_of_the_mean_size": 0.9, "mean_absolute_difference_in_changes_between_members_as_percent_of_their_mean_size": 2.1}, "PBEsol against r²SCAN": {"on_each_member's_sign": {"agree": 21, "disagree": 0}, "on_each_pair's_order": {"agree": 189, "disagree": 8, "too_close_to_tell": 13}, "mean_difference": 0.314, "mean_absolute_difference_as_percent_of_the_mean_size": 7.8, "mean_absolute_difference_in_changes_between_members_as_percent_of_their_mean_size": 23.7}, "RPBE against r²SCAN": {"on_each_member's_sign": {"agree": 21, "disagree": 0}, "on_each_pair's_order": {"agree": 195, "disagree": 2, "too_close_to_tell": 13}, "mean_difference": 0.657, "mean_absolute_difference_as_percent_of_the_mean_size": 5.3, "mean_absolute_difference_in_changes_between_members_as_percent_of_their_mean_size": 10.4}}}]}